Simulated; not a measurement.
{"series": "The resistivity of foreign atoms on the W site of WSi2", "what_changes": "the foreign element", "about": "These values are gathered from the members' own records, and the series may have further members that aren't given here. A pair of members is compared in the methods that have both. The methods disagree on it if two put it in opposite orders, each by more than any stated margin, and it's otherwise too close to tell if one is within that margin. Signs are counted likewise. A percentage is null where the mean size is within the margin. Agreement between methods doesn't show that they're right.", "quantities": [{"quantity": "the added resistivity in the dilute limit, in µΩ·cm per at.%, as a mean over directions", "methods_and_checks": ["The cold residual resistivity of a lone relaxed defect, by plane-wave PAW DFT, with no spin–orbit coupling. This method passed its lab check on elemental metals. The main method differed from the measured residual resistivities of 67 solutes and vacancies, in 12 elemental metals, by 30% on average, where our limit for passing is 35%. The 6 vacancies were off by a factor of 1.6 on average (5 too high), and the 12 solutes in cobalt by a factor of 1.6 on average (11 too low). The worst was a magnetic solute, too low by a factor of 4.9 in r²SCAN, but within a quarter in three other functionals. The main method differed from 6 less certain values, among them Ru's only two, by a factor of 2.3 on average. We found no measurement for Rh, Ir or a compound."], "members": [{"member": "H bound to a vacancy on the W site", "note": "Defects add very much in this crystal, as they do in semimetals. The value is only the slope at vanishing concentration, with the pure, cold crystal's Fermi level. A whole at.% would shift and blur the bands, and may add far less, as it may at room temperature. Spin–orbit coupling, which these values lack, raises the small cell's by 16%.", "r²SCAN": 60.0, "PBEsol": 63.7, "RPBE": 61.5, "LAK": 56.8}, {"member": "B bound to a vacancy on the W site", "note": "Defects add very much in this crystal, as they do in semimetals. The value is only the slope at vanishing concentration, with the pure, cold crystal's Fermi level. A whole at.% would shift and blur the bands, and may add far less, as it may at room temperature. In r²SCAN it's only metastable, since the same atoms are 0.47 eV lower as a pair: B in a hole 2.6 Å from a vacancy on the W site.", "r²SCAN": 115.0, "PBEsol": 110.0, "RPBE": 110.0, "LAK": 117.0}, {"member": "C bound to a vacancy on the W site", "note": "Defects add very much in this crystal, as they do in semimetals. The value is only the slope at vanishing concentration, with the pure, cold crystal's Fermi level. A whole at.% would shift and blur the bands, and may add far less, as it may at room temperature. Its r²SCAN energy of formation is about 0.3 eV lower than in the small cell, and so may not have converged. In LAK the program warns that the defect's disturbance fills the supercell.", "r²SCAN": 149.0, "PBEsol": 145.0, "RPBE": 148.0, "LAK": 153.0}, {"member": "N bound to a vacancy on the W site", "note": "Defects add very much in this crystal, as they do in semimetals. The value is only the slope at vanishing concentration, with the pure, cold crystal's Fermi level. A whole at.% would shift and blur the bands, and may add far less, as it may at room temperature.", "r²SCAN": 97.9, "PBEsol": 97.7, "RPBE": 97.7, "LAK": 98.1}, {"member": "O bound to a vacancy on the W site", "note": "Defects add very much in this crystal, as they do in semimetals. The value is only the slope at vanishing concentration, with the pure, cold crystal's Fermi level. A whole at.% would shift and blur the bands, and may add far less, as it may at room temperature.", "r²SCAN": 69.7, "PBEsol": 72.0, "RPBE": 70.9, "LAK": 67.9}, {"member": "F bound to a vacancy on the W site", "note": "Defects add very much in this crystal, as they do in semimetals. The value is only the slope at vanishing concentration, with the pure, cold crystal's Fermi level. A whole at.% would shift and blur the bands, and may add far less, as it may at room temperature. Spin–orbit coupling, which these values lack, raises the small cell's by 18%.", "r²SCAN": 63.2, "PBEsol": 65.8, "RPBE": 65.0, "LAK": 61.1}, {"member": "Al", "note": "Defects add very much in this crystal, as they do in semimetals. The value is only the slope at vanishing concentration, with the pure, cold crystal's Fermi level. A whole at.% would shift and blur the bands, and may add far less, as it may at room temperature. The small cell's value is 47% higher, so the large one's may not have converged. Spin–orbit coupling, which these values lack, raises the small cell's by 18%. In r²SCAN, PBEsol, RPBE and LAK the program warns that the defect's disturbance fills the supercell.", "r²SCAN": 133.0, "PBEsol": 121.0, "RPBE": 122.0, "LAK": 136.0}, {"member": "P bound to a vacancy on the W site", "note": "Defects add very much in this crystal, as they do in semimetals. The value is only the slope at vanishing concentration, with the pure, cold crystal's Fermi level. A whole at.% would shift and blur the bands, and may add far less, as it may at room temperature.", "r²SCAN": 125.0, "PBEsol": 117.0, "RPBE": 117.0, "LAK": 129.0}, {"member": "Cl bound to a vacancy on the W site", "note": "Defects add very much in this crystal, as they do in semimetals. The value is only the slope at vanishing concentration, with the pure, cold crystal's Fermi level. A whole at.% would shift and blur the bands, and may add far less, as it may at room temperature.", "r²SCAN": 93.9, "PBEsol": 94.4, "RPBE": 93.4, "LAK": 91.9}, {"member": "Ti", "note": "Defects add very much in this crystal, as they do in semimetals. The value is only the slope at vanishing concentration, with the pure, cold crystal's Fermi level. A whole at.% would shift and blur the bands, and may add far less, as it may at room temperature. The small cell's value is 64% higher, so the large one's may not have converged. In r²SCAN, PBEsol, RPBE and LAK the program warns that the defect's disturbance fills the supercell.", "r²SCAN": 54.9, "PBEsol": 47.5, "RPBE": 50.4, "LAK": 60.7}, {"member": "Co", "note": "Its final runs have a smearing of 0.03 eV, in place of our usual 0.1, unless this note says otherwise. Defects add very much in this crystal, as they do in semimetals. The value is only the slope at vanishing concentration, with the pure, cold crystal's Fermi level. A whole at.% would shift and blur the bands, and may add far less, as it may at room temperature. It has a moment only in r²SCAN, and r²SCAN tends to overstate metals' moments.", "r²SCAN": 62.4, "PBEsol": 91.6, "RPBE": 89.9}, {"member": "Ni", "note": "Defects add very much in this crystal, as they do in semimetals. The value is only the slope at vanishing concentration, with the pure, cold crystal's Fermi level. A whole at.% would shift and blur the bands, and may add far less, as it may at room temperature.", "r²SCAN": 75.1, "PBEsol": 74.6, "RPBE": 71.7, "LAK": 71.5}, {"member": "Cu", "note": "Defects add very much in this crystal, as they do in semimetals. The value is only the slope at vanishing concentration, with the pure, cold crystal's Fermi level. A whole at.% would shift and blur the bands, and may add far less, as it may at room temperature.", "r²SCAN": 85.2, "PBEsol": 84.8, "RPBE": 81.5, "LAK": 81.6}, {"member": "Ge", "note": "Defects add very much in this crystal, as they do in semimetals. The value is only the slope at vanishing concentration, with the pure, cold crystal's Fermi level. A whole at.% would shift and blur the bands, and may add far less, as it may at room temperature. The small cell's value is 19% lower, so the large one's may not have converged. In LAK the program warns that the defect's disturbance fills the supercell.", "r²SCAN": 183.0, "PBEsol": 122.0, "RPBE": 108.0, "LAK": 266.0}, {"member": "Pt", "note": "Defects add very much in this crystal, as they do in semimetals. The value is only the slope at vanishing concentration, with the pure, cold crystal's Fermi level. A whole at.% would shift and blur the bands, and may add far less, as it may at room temperature.", "r²SCAN": 123.0, "PBEsol": 105.0, "RPBE": 97.4, "LAK": 132.0}], "agreement": {"margin": 0.1, "PBEsol against r²SCAN": {"on_each_member's_sign": {"agree": 15, "disagree": 0}, "on_each_pair's_order": {"agree": 99, "disagree": 6}, "mean_difference": -5.21, "mean_absolute_difference_as_percent_of_the_mean_size": 10.4, "mean_absolute_difference_in_changes_between_members_as_percent_of_their_mean_size": 40.0}, "RPBE against r²SCAN": {"on_each_member's_sign": {"agree": 15, "disagree": 0}, "on_each_pair's_order": {"agree": 95, "disagree": 10}, "mean_difference": -7.06, "mean_absolute_difference_as_percent_of_the_mean_size": 11.4, "mean_absolute_difference_in_changes_between_members_as_percent_of_their_mean_size": 44.1}, "LAK against r²SCAN": {"on_each_member's_sign": {"agree": 14, "disagree": 0}, "on_each_pair's_order": {"agree": 89, "disagree": 2}, "mean_difference": 6.76, "mean_absolute_difference_as_percent_of_the_mean_size": 8.9, "mean_absolute_difference_in_changes_between_members_as_percent_of_their_mean_size": 35.9}}}]}